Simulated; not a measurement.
{"formula": "RbK3Mg2Sn2", "space_group": "Pm", "property": "spin–orbit splittings at the band edges", "method": {"name": "r²SCAN with spin–orbit coupling", "program": "dft", "known_error": "In our tests on 11 semiconductors with no atom heavier than tellurium, r²SCAN's split-off energies were typically 5% under the measured ones (in Carrier and Wei, arXiv:cond-mat/0403409), while its gaps are usually too narrow, and its spin splittings have had only one test against measurement (Sakano et al., arXiv:1205.3005)."}, "notes": ["The bands, and so the gap, were made self-consistent with spin–orbit coupling, with no atom moved.", "Coordinates of k are in the reciprocal axes of the conventional cell."], "caution": "The crystal's structure or ground state is in some doubt; see the notes after the results.", "structure": {"cell": {"a": 7.051, "b": 6.538, "c": 7.175, "beta": 103.3}, "sites": [["Rb", "1a", 0, 0, 0], ["K", "1a", 0.3442, 0, 0.6632], ["K", "1b", 0.0752, 0.5, 0.3878], ["K", "1b", 0.7306, 0.5, 0.7234], ["Mg", "2c", 0.5397, 0.2503, 0.1947], ["Sn", "1a", 0.7889, 0, 0.4551], ["Sn", "1b", 0.288, 0.5, 0.9358]], "relaxed_in": "r²SCAN", "starting_structure": "a calculated one from the Open Quantum Materials Database"}, "values": {"r²SCAN_gap_without_the_coupling_eV": 0.39, "r²SCAN_gap_with_the_coupling_eV": 0.39, "valence_top_at": "zone-boundary point k = (0.5, 0, −0.5)", "conduction_bottom_at": "near k = (0.04, 0, 0.04)", "valence_spin_splitting_meV": 0, "valence_spin_splitting_coefficient_α_eV_Å": "under 0.05", "conduction_spin_splitting_meV": 1}, "ground_state": {"method": "r²SCAN", "program": "dft", "energy_above_hull_meV_per_atom": 3, "magnetic_order": "none"}, "notes_on_the_results": {"notes": ["Without the coupling, neither edge is a threefold level that lies clear of the other bands, so no split-off energy is given.", "Spins at the valence edge: the band's two branches lie within 1 meV of each other. Near the zone-boundary point k = (0.5, 0, −0.5) they have no splitting that is linear in k, or one with a coefficient under 0.05 eV Å. The fit gives about 0.010, which is too small to be resolved here.", "Spins at the conduction edge: the band's two branches lie within 1 meV of each other. The edge lies 0.059 Å⁻¹ from Γ, where time reversal makes them meet, and 11 meV lower than the band there. That is more than the splitting, so the edge has been moved by something else, and no linear coefficient describes it. Close to Γ the band's branches part by 2αk, with α of 0.36 eV Å along [0 1 0], 0.27 roughly along [2 0 −1], and next to nothing at right angles to both, which doesn't count as the edge's.", "The remaining notes are on the crystal's structure and ground state.", "In r²SCAN, a gap as narrow as this crystal's is often half the real one, or less."]}, "run_times": {"this_property": ["r²SCAN+SOC single point with band energies (8 atoms, 48 k-points, with a search for the band edges over many further k-points): 36 s on 16 vCPUs (AMD EPYC)."]}}